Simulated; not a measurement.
{"formula": "Y3CuSnS7", "space_group": "P6_3", "property": "surface energy and band edges", "of": {"face": "(1 1 -2 0)", "termination": "Y, with Y at 0.27 Å and 2 S at 0.82 Å beneath it as cut"}, "method": {"name": "r²SCAN on a slab, with HSE06 for the band edges that are marked so", "program": "dft", "known_error": "In our tests on ten faces, ionisation energies were on average 0.4 eV off in HSE06 and 0.8 in r²SCAN, and up to 1.1 and 1.7 too low (MgO), and seven faces' affinities 0.3 and 0.4 eV off on average, and up to 0.9 and 1.2; the surface energy is untested."}, "notes": ["The band edges are the crystal's own, and leave out the face's states in the gap.", "The cut isn't flat, but goes round some atoms.", "The cut breaks 15.2 Y–S (2.84 to 3.16 Å) bonds per nm², for the two new faces together.", "The slab is bare and stoichiometric. A learned potential (PET-OMat) chose its cut and starting positions, from which r²SCAN relaxed it, with its middle held. A reconstruction may have been missed.", "The values leave out spin–orbit coupling.", "The remaining notes are on the crystal's structure and ground state.", "r²SCAN puts Cu's and Ag's filled d levels too high, so such a compound's gap is typically 0.6 to 1.1 eV too narrow, and can close."], "caution": "Some of these results are doubtful; see the notes after them.", "structure": {"cell": {"a": 9.736, "c": 6.259}, "sites": [["Y", "6c", 0.1526, 0.3602, 0], ["Cu", "2a", 0, 0, 0.3847], ["Sn", "2b", "1/3", "2/3", 0.5648], ["S", "2b", "1/3", "2/3", 0.184], ["S", "6c", 0.0831, 0.5612, 0.7449], ["S", "6c", 0.1161, 0.2607, 0.4173]], "relaxed_in": "r²SCAN", "starting_structure": "a calculated one from the Materials Project", "slab": {"atoms": 120, "thickness_A": 24.3, "surface_cell": {"a": 6.26, "b": 16.86, "gamma": 90.0}}}, "values": {"surface_energy_J_per_m2": 0.78, "ionisation_energy_eV": 4.35, "electron_affinity_eV": 2.51, "ionisation_energy_hse06_eV": 4.79, "electron_affinity_hse06_eV": 2.24, "gap_at_face_eV": 1.37, "filled_surface_states_above_valence_top_eV": 0.17, "empty_surface_states_below_conduction_bottom_eV": 0.3, "tensile_surface_stress_averaged_over_directions_N_per_m": -0.4, "outer_atoms_move_out_from_slab_middle_A": {"Y": -0.66}}, "ground_state": {"method": "r²SCAN", "program": "dft", "energy_above_hull_meV_per_atom": 15, "magnetic_order": "none"}, "notes_on_the_results": {"notes": ["Relaxing forms new Y–S bonds of 2.68 Å in place of severed ones.", "The gap at the face isn't converged with thickness: a thinner slab's is at most 1.03 eV.", "The surface stress isn't converged with thickness: a thinner slab gives 0.0 N/m.", "Another cut of this face gives 0.83 J/m²."]}, "run_times": {"this_property": ["The learned potential PET-OMat, first guess at the structure, which DFT may not use (24 atoms): 10 s on 4 vCPUs (AMD EPYC).", "The learned potential PET-OMat, screening and relaxations of candidate slabs, 5 runs (at most 128 atoms): from 74 s (1 face) to 7.8 min (13 faces) on 16 vCPUs, summing to 14 min.", "r²SCAN relaxation in a fixed cell, 8 runs (cell with vacuum): from 17 s (48 atoms, 6 k-points, 6 steps) to 2.3 min (120 atoms, 3 k-points, 8 steps) on 16 vCPUs, summing to 9.3 min.", "r²SCAN single point, 25 runs: from 15 s (72 atoms, 2 k-points, cell with vacuum) to 20 min (144 atoms, 24 k-points, cell with vacuum) on 16 vCPUs, summing to 88 min.", "r²SCAN single point, 7 runs: from 29 s (24 atoms, 36 k-points) to 67 s (24 atoms, 42 k-points) on 4 vCPUs (Intel Xeon), summing to 5.9 min.", "r²SCAN single point with band energies, 4 runs (bands at 14 k-points, cell with vacuum): from 2.5 min (72 atoms, 12 k-points) to 7.9 min (120 atoms, 8 k-points) on 16 vCPUs (Intel Xeon), summing to 20 min.", "r²SCAN single point with band energies (24 atoms, 36 k-points, bands at 1 k-point): 27 s on 4 vCPUs (Intel Xeon).", "HSE06 single point with band energies (24 atoms, 36 k-points, bands at 2 k-points): 65 s on 16 vCPUs (AMD EPYC).", "HSE06 single point, 4 runs (cell with vacuum): from 79 s (48 atoms, 4 k-points) to 2.3 min (72 atoms, 2 k-points) on 16 vCPUs (Intel Xeon), summing to 7.2 min.", "Together these used 38 vCPU-hours.", "These runs were for 9 cuts of its faces together."]}}